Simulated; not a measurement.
{"formula": "BaIrGa3", "space_group": "Pm-3m", "property": "plasma frequency and Fermi velocity", "method": {"name": "r²SCAN", "program": "The DFT code and BoltzTraP2 26.3.1", "known_error": "In our tests on 28 metals, its plasma frequencies missed the measured ones by 13% in the median and were mostly too high, most of all in the magnets Fe and FeSn, at 1.7 and 2.6 times the measured."}, "notes": ["BoltzTraP2 interpolated the bands from 182 irreducible k-points. The sums over the Fermi surface are at 300 K, without spin–orbit coupling. The plasma frequency is Drude's, unscreened. All electrons are taken to have one mean free path λ, which isn't calculated. Correlations that make electrons heavier are left out."], "caution": "The crystal's structure or ground state is in some doubt; see the notes after the results.", "values": {"plasma_frequency_eV": 2.36, "rms_fermi_velocity_1e5_m_per_s": 4.19, "resistivity_times_mean_free_path_1e-16_ohm_m2": 40.0}, "structure": {"cell": {"a": 4.848}, "sites": [["Ba", "1a", 0, 0, 0], ["Ir", "1b", 0.5, 0.5, 0.5], ["Ga", "3c", 0, 0.5, 0.5]], "relaxed_in": "r²SCAN", "starting_structure": "a calculated one from the Alexandria database"}, "ground_state": {"method": "r²SCAN", "program": "dft", "energy_above_hull_meV_per_atom": 60, "magnetic_order": "none"}, "notes_on_the_results": {"notes": ["On their own k-mesh, these sums have 0.28 states per eV and atom at the Fermi level.", "The remaining notes are on the crystal's structure and ground state.", "Another structure of this formula, one from OQMD in space group Imma, lies 60 meV per atom below the crystal."]}, "run_times": {"this_property": ["r²SCAN single point with band energies, 5 runs (5 atoms, 500 k-points): from 12 s (bands at 320 k-points) to 20 s (bands at 85 k-points) on 4 vCPUs, summing to 78 s.", "BoltzTraP2, band interpolation and Boltzmann transport, 3 runs (5 atoms, 3 bands): from 3 s (40 irreducible k-points) to 3 s (182 irreducible k-points) on 4 vCPUs (AMD EPYC), summing to 9 s.", "Together these used 5.8 vCPU-minutes."]}}